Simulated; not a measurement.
{"formula": "GaAsO4", "space_group": "P3_121", "property": "the elastic constants, and the bulk, shear and Young's moduli", "method": {"name": "small strains, starting from the crystal as relaxed in vdW-DF-cx", "program": "VASP 6.6.1", "run_in": "vdW-DF-cx", "as_run": ["VASP strained the relaxed crystal, in vdW-DF-cx."], "by_quantity": ["bulk modulus: vdW-DF-cx, Hill's mean"], "in_general": "The cell is strained slightly along each independent direction, its atoms are relaxed, and the elastic constants are read from the stresses, in the ground state's own method and magnetic order. The moduli are Hill's means for a dense polycrystal at 0 K. They say how a perfect crystal gives at first, and nothing of when it yields or breaks. Our DFT code, VASP or ABINIT gives the forces and stresses, and our own scripts fit the constants to them. Outside our DFT code they also relax the atoms, and they correct VASP's stress for its cutoff."}, "notes": ["VASP strained the relaxed crystal, in vdW-DF-cx."], "values": {"bulk_modulus_in_GPa": 35, "shear_modulus_in_GPa": 22, "Young's_modulus_in_GPa": 54}, "structure": {"cell": {"a": 4.97, "c": 11.487}, "sites": [["Ga", "3a", 0.449, 0, "1/3"], ["As", "3b", 0.4468, 0, "5/6"], ["O", "6c", 0.0703, 0.6778, 0.285], ["O", "6c", 0.0922, 0.6999, 0.7969]], "relaxed_in": "vdW-DF-cx", "starting_structure": "a measured one from the Crystallography Open Database"}, "notes_on_the_results": {"notes": ["Elastic constants in GPa (atoms relaxed under strains of about 1%, x along a and y in the plane of a and b): C₁₁ = 50.9, C₁₂ = 19.1, C₁₃ = 21.8, C₃₃ = 96.9, C₄₄ = 26.0, C₁₄ = −2.0.", "A polycrystal, by Hill's mean: bulk modulus 34.5 GPa, shear modulus 21.6 GPa, Young's modulus 53.7 GPa, Poisson's ratio 0.24."]}, "run_times": {"this_calculation": ["The learned potential PET-OMat, finite-difference Hessian to precondition DFT's relaxation, 5 runs (18 atoms): 11 to 13 s each on 4 vCPUs (Intel Xeon), summing to 61 s.", "VASP, vdW-DF-cx relaxation in a fixed cell for the elastic constants, 5 runs (18 atoms, 72 k-points): from 78 s (2 steps) to 6.1 min (5 steps) on 32 vCPUs, summing to 23 min.", "Together these used 12 vCPU-hours."]}}